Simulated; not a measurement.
{"formula": "SrCeGe2O7", "space_group": "C2", "property": "refractive index and optical absorption", "method": {"name": "r²SCAN by independent particles, moved to HSE06's gap, without excitons, local fields, phonons or spin–orbit coupling", "program": "dft", "known_error": "In our tests on 54 crystals with direct gaps over 1.2 eV, it missed the refractive index measured below the gap by 3% on average, while Abbe numbers were about a quarter too high, and absorption near the edge was often only half the measured."}, "notes": ["r²SCAN misplaces the f levels of Ce, so the transitions from or to them are unreliable.", "The onsets share the error of HSE06's gap. In our three tests on gaps that end in an empty f level, HSE06 without spin–orbit coupling lay 0 to 1.1 eV above the measured optical gap.", "Coordinates of k are in the reciprocal axes of the conventional cell.", "The remaining notes are on the crystal's structure and ground state.", "The gap in r²SCAN is typically 20 to 30% too narrow, by our tests."], "caution": "Some of these results are doubtful; see the notes after them.", "structure": {"cell": {"a": 7.353, "b": 9.342, "c": 4.942, "beta": 100.55}, "sites": [["Sr", "2a", 0, 0, 0], ["Ce", "2a", 0, 0.602, 0], ["Ge", "4c", 0.2153, 0.2823, 0.4233], ["O", "2b", 0, 0.2222, 0.5], ["O", "4c", 0.124, 0.7887, 0.2714], ["O", "4c", 0.1979, 0.4415, 0.2347], ["O", "4c", 0.2319, 0.6392, 0.7789]], "relaxed_in": "r²SCAN", "starting_structure": "a calculated one from the Alexandria database"}, "values": {"refractive_index_at_long_wavelengths": 1.82, "electronic_permittivity": 3.33, "refractive_index_at_589_nm": 1.87, "refractive_index_at_589_nm_by_polarisation": {"at 7° from c": 1.84, "nearly perpendicular to the bc plane": 1.88, "along b": 1.88}, "birefringence_at_long_wavelengths": 0.04, "birefringence_at_589_nm": 0.043, "abbe_number": 26, "onset_of_direct_absorption_at_1_per_μm_eV": 4.15, "onset_above_band_gap_eV": 0.06, "onset_of_direct_absorption_at_10_per_μm_eV": 4.37, "direct_absorption_at_589_nm_per_μm": 0, "efficiency_of_an_ideal_solar_cell_0.5_μm_thick_by_direct_absorption_percent": 0.0}, "ground_state": {"method": "r²SCAN", "program": "dft", "energy_above_hull_meV_per_atom": 41, "magnetic_order": "none"}, "notes_on_the_results": {"notes": ["Every transition is moved up by 1.64 eV, which makes the least direct gap 4.09 eV, as in HSE06. That is also its band gap.", "The transition across r²SCAN's least direct gap, at the zone-boundary point k = (0, 0, 0.5), is forbidden or nearly so: its Kane energy 2|p|²/m is under 0.01 eV. No transition at that point up to 3.0 eV higher has a mean Kane energy of 1 eV.", "Some polarisation reaches 1 per μm at 4.14 eV, and at 4.27 eV all of them do, a spread of 0.13 eV. The first polarisation lies at 34° from c and the last along b, 90° apart. In between, the strongest absorption falls back to 1.6 per μm, at 4.24 eV.", "Up to 11 eV, the mean ε₂, smoothed by 0.1 eV, has peaks of 2.3 at 4.9 eV, 3.1 at 9.2 eV and 2.9 at 9.9 eV.", "Spin–orbit coupling, which is left out, narrows the band gap by 0.09 eV, and may move the onsets by as much."]}, "run_times": {"this_property": ["HSE06 single point with band energies (11 atoms, 60 k-points, bands at 5 k-points): 2.2 min on 16 vCPUs (AMD EPYC).", "r²SCAN single point with independent-particle optics (11 atoms, 120 k-points, 60-point k-mesh for the optics, 99 bands, k·p interpolation between the k-points): 81 s on 4 vCPUs (Intel Xeon).", "r²SCAN single point with independent-particle optics (11 atoms, 120 k-points, 1 k-point for the optics, 34 empty bands): 23 s on 4 vCPUs (AMD EPYC).", "Together these used 42 vCPU-minutes."]}}